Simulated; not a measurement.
{"formula": "YCoIr", "space_group": "Imma", "property": "Mössbauer parameters", "of": {"nucleus": "193Ir"}, "method": {"name": "r²SCAN", "program": "dft", "known_error": "These runs use the DFT code's usual PAW data, as the ground state did."}, "notes": ["The hyperfine field rests on the calculated magnetic order, leaves out its orbital and dipolar parts, which can be as large, and isn't given as a value. It has hardly been tested at this nucleus, and may be several times off.", "Spin–orbit coupling is left out, which can move the gradients at and beside Ir. In our tests it moved some heavy elements' by next to nothing, and Bi's in Bi₂Se₃ by over half.", "The gradients are those of the magnetic state, whose order, uneven filling of the orbitals or slight distortion can give a site a gradient or an asymmetry that the structure's symmetry forbids.", "The remaining notes are on the crystal's structure and ground state.", "r²SCAN puts the magnetic metals Cr, Fe and Co too low in energy beside many of their compounds, so one that has been made can seem unstable, most of all where that element is among its competing phases.", "r²SCAN can give a metal moments that are too large, or that the real one lacks, and can choose the wrong order."], "values": {"sites": {"Ir": {"isomer_shift_mm_per_s": 1.29, "quadrupole_splitting_mm_per_s": -4.5, "Vzz_1e21_V_per_m2": -28.7, "asymmetry": 0.32, "Vzz_axis": "at 45° to its shortest bond (to Co)", "contact_hyperfine_field_T": null}}}, "structure": {"cell": {"a": 5, "b": 5.575, "c": 7.234}, "sites": [["Y", "4e", 0, 0.25, 0.6196], ["Co", "4c", 0.25, 0.25, 0.25], ["Ir", "4a", 0, 0, 0]], "relaxed_in": "r²SCAN", "starting_structure": "a calculated one from the Alexandria database"}, "ground_state": {"method": "r²SCAN", "program": "dft", "energy_above_hull_meV_per_atom": 7, "magnetic_order": "ferromagnetic"}, "notes_on_the_results": {"notes": ["The parameters are for atoms at rest. Velocities are for the γ ray of 73 keV. The splitting has the sign of eQVzz, for the ground level's tabulated quadrupole moment Q of +751 mb (Stone, IAEA, INDC(NDS)-0833, 2021).", "At Ir the calculation gives a contact hyperfine field of −25.1 T, counted as positive along the crystal's net spin moment.", "By Löwdin's projections in the DFT code, Ir's d orbitals hold 8.10 electrons, and dxy + dx²−y² − (dxz + dyz)/2 − dz² is +0.13, with z along the axis of Vzz. These counts move charge from anions to cations, so they compare only between sites with like neighbours, and to about 0.03 electron. A positive imbalance makes Vzz more positive, but uneven p orbitals, which aren't counted, often outweigh it.", "The isomer shift is against Ir metal, from the density at the nucleus by a straight line that is fitted to the measured shifts of 7 sites. So few sites make the known error itself unsure, and five of them are complex ions, which we calculated in salts of our own choice."]}, "run_times": {"this_property": ["r²SCAN single point with electric field gradients (6 atoms, 16×16×16 k-mesh, spin-polarised): 2.0 min on 16 vCPUs (Intel Xeon).", "r²SCAN single point with electric field gradients on a coarser k-mesh as a check (6 atoms, 1,728 k-points, spin-polarised): 5.7 min on 4 vCPUs (Intel Xeon).", "r²SCAN single point (6 atoms, 1,024 k-points, spin-polarised): 34 s on 16 vCPUs (AMD EPYC).", "Together these used 64 vCPU-minutes."]}}